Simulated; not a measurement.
{"material": "amorphous SiO₂/largely crystalline HfO₂ with an oxide layer of 75% Li and 25% Eu", "family": "dipole layers between amorphous silica and largely crystalline hafnia", "design": {"dopant": "Li", "codopant": "Eu", "share": 25}, "added_cations_1e14_per_cm2": {"Eu": 1.81, "Li": 5.44}, "method": "Learned potentials made this structure. NEP89 quenched the two films, and PET-MAD relaxed them, and then, with every mass set to 25 u, melted the middle of the stack at 5000 K, held it at 3200 K for 4.5 ps, cooled it to 1400 K in 9 ps and then to 100 K, and relaxed it. r²SCAN in VASP at 420 eV (PAW, Γ point, dipole correction) then relaxed it for up to 12 steps, towards 0.12 eV/Å. Atoms tagged 0 stayed where the potentials put them, and those tagged 2 moved as one body. A threshold shift is the vacuum step of a blank, which is the same stack with a layer of HfO₂, less this stack's. The learned potential is poor for open 4f shells, so it melted Y in place of Eu, and only the DFT relaxation tells the two apart. There Eu is trivalent, with its 4f electrons held in the core, so their levels are left out of the gap. Our DFT code has no PAW file of Eu, Gd or Yb with 4f in the core, so VASP calculated these cells. The undoped ones are our DFT code's.", "check_against_measurements": "This method missed its check: for six elements, differences between mean shifts were 0.32 V off, where 0.25 was allowed and predicting no change gives 0.44. That supports a large change's direction, and not its size. The other quantities are unchecked. No measured shift was compared for Eu. No measured shift was compared for Li.", "limits": "There is no silicon channel, gate metal or fixed charge, and the layer was put at the interface by hand. The potentials have no explicit long-range electrostatics. PET-MAD's energies favour large dipoles more than r²SCAN's do, so it probably exaggerates differences between layers. The slab's free faces can set its gap. The melt's height is fixed by an assumed volume for each oxide, which the added thickness mostly repeats.", "note": "This is one small glass. Its step scatters from glass to glass by 0.6 to 1.2 V, depending on the layer, so only the mean of many is a prediction. A state's shares are of its weight inside VASP's PAW spheres, and another division would give other shares.", "zero_of_the_shifts": "The blank only adds HfO₂ to HfO₂, which should shift nothing, yet its vacuum step lies 0.26 ± 0.05 V from that of the stack with no layer, for an unknown cause. So the zero of these shifts is unsure by about that much, and those from the blank were mostly more negative than the measured ones.", "threshold_shift_of_all_cells_V": {"mean": -0.708, "standard_error": 0.075, "cells": 128, "mean_from_the_stack_with_no_layer": -0.443}, "r2SCAN": {"vacuum_step_hafnia_less_silica_eV": -1.107, "slab_gap_eV": 3.53, "highest_filled_state_shares": {"O": 0.91, "Si": 0.01, "Hf": 0.02, "Li": 0.01, "Eu": 0.07}, "lowest_empty_state_shares": {"O": 0.14, "Si": 0.0, "Hf": 0.86, "Li": 0.0, "Eu": 0.0}, "threshold_shift_V": -0.481, "largest_force_left_eV_per_angstrom": 0.181, "dopants": {"Eu": {"effective_coordination_number": 4.58, "oxygen_bond_angstrom": 2.243, "share_of_its_oxygens_on_Si": 0.6, "share_of_its_oxygens_on_Hf": 0.6}, "Li": {"effective_coordination_number": 3.07, "oxygen_bond_angstrom": 1.899, "share_of_its_oxygens_on_Si": 0.42, "share_of_its_oxygens_on_Hf": 0.63}}, "Si_O_Si_bridges": 42, "oxygens_on_one_Si": 12, "O_O_bonds": 0}, "structure_from_the_learned_potentials": {"cell_angstrom": [10.5, 10.5, 28.0], "elements": "O Si O O Si O O O O O O O Si Si O O Si Si O O Si O O O O O O Si Si O Si Si O Si Si Si O Si O O O Si Si O O O O O Si Si O O Si Si O O O O O O Si O O O O Si O O O O Si O O O O Hf O O Hf O O O O O O O Hf O O O O O O Hf O O O O Hf O O O Hf Hf O O Hf Hf O O O O O O O O Hf O Hf O Hf Hf O Hf O Hf O Hf O Hf Hf O Hf O O Hf O Hf Hf O O Hf O Hf O Li O Eu O Eu O Li O O Li Li Li Li", "tags": "11101010001001110000010010011111101100010101111100010010000101001011001012222211221111222121212211221211112221111112122212222121211121212221121111111111111111", "positions_angstrom": [[8.89, 4.849, 12.045], [1.315, 7.54, 11.452], [3.087, 2.621, 10.753], [10.174, 3.996, 5.281], [4.57, 2.31, 11.312], [6.128, 1.006, 5.759], [5.516, 2.026, 10.002], [4.032, 7.667, 8.382], [0.287, 7.834, 7.597], [8.171, 8.088, 7.946], [0.792, 4.101, 14.973], [9.475, 1.37, 5.672], [5.433, 10.312, 6.653], [1.482, 3.306, 13.706], [9.799, 8.707, 9.928], [9.127, 10.346, 11.819], [9.619, 8.668, 8.346], [2.504, 10.096, 6.915], [2.319, 4.42, 5.659], [2.261, 8.677, 6.112], [0.765, 8.012, 6.052], [6.913, 7.111, 9.975], [1.303, 0.606, 6.542], [10.314, 9.224, 5.442], [6.413, 9.228, 11.756], [5.412, 8.695, 6.336], [7.575, 3.194, 5.583], [9.208, 6.322, 12.711], [3.999, 7.982, 12.089], [1.262, 1.721, 13.641], [6.67, 7.668, 11.487], [8.315, 1.199, 11.433], [10.378, 4.162, 9.851], [4.936, 7.294, 7.078], [4.769, 3.256, 13.991], [10.002, 3.866, 11.442], [6.409, 2.52, 7.885], [6.594, 1.3, 8.946], [6.242, 6.45, 7.525], [0.898, 3.958, 12.311], [8.523, 5.543, 8.505], [10.354, 9.871, 10.91], [10.264, 0.127, 6.326], [7.909, 1.079, 9.814], [9.603, 6.414, 14.208], [0.02, 6.683, 11.72], [5.343, 4.281, 15.094], [5.23, 6.966, 11.898], [9.132, 2.937, 5.989], [0.816, 5.0, 5.913], [6.099, 10.469, 8.136], [1.801, 7.534, 9.882], [6.217, 2.586, 6.26], [9.75, 4.507, 8.378], [7.924, 7.225, 12.359], [9.269, 3.171, 7.593], [0.504, 5.069, 7.511], [4.152, 6.164, 6.202], [0.719, 6.55, 5.349], [3.717, 8.918, 10.736], [3.755, 4.588, 6.432], [3.102, 3.442, 13.994], [2.544, 9.824, 8.507], [3.454, 4.271, 7.996], [0.706, 0.567, 10.323], [7.463, 6.754, 8.518], [5.125, 3.414, 12.38], [4.33, 0.906, 12.105], [3.888, 0.28, 6.512], [4.923, 3.544, 5.934], [3.017, 8.481, 9.328], [9.679, 10.195, 7.789], [1.244, 2.181, 16.931], [2.787, 2.437, 20.699], [0.062, 2.429, 20.894], [4.192, 7.678, 21.189], [2.82, 0.68, 22.65], [8.071, 0.681, 22.65], [5.174, 4.092, 17.076], [6.268, 2.223, 17.526], [0.055, 5.925, 20.898], [8.065, 4.18, 22.665], [4.013, 4.089, 19.056], [6.955, 4.54, 18.036], [3.838, 2.531, 16.918], [1.389, 7.328, 15.613], [9.438, 4.176, 21.19], [2.815, 4.177, 22.66], [0.381, 0.674, 22.709], [9.31, 4.139, 19.04], [2.779, 5.923, 20.702], [5.327, 1.806, 14.486], [8.029, 5.923, 20.704], [7.987, 2.652, 18.467], [8.038, 2.439, 20.704], [0.062, 9.424, 20.89], [4.238, 5.906, 17.145], [9.728, 5.888, 17.088], [1.529, 2.428, 22.282], [8.068, 7.676, 22.655], [9.382, 7.692, 19.079], [5.627, 7.683, 22.719], [2.751, 9.419, 18.57], [7.899, 9.255, 18.501], [3.911, 0.726, 19.028], [4.124, 8.981, 13.338], [4.191, 4.18, 21.189], [6.78, 2.431, 22.286], [5.308, 9.428, 20.897], [7.096, 1.315, 12.427], [9.016, 0.758, 18.983], [9.328, 9.436, 17.041], [6.38, 10.258, 17.941], [6.154, 9.96, 15.097], [2.612, 7.111, 12.344], [0.377, 7.677, 22.714], [2.923, 5.972, 18.595], [5.631, 0.68, 22.712], [9.443, 7.674, 21.186], [5.624, 4.18, 22.718], [5.117, 0.569, 16.32], [4.197, 0.682, 21.185], [2.816, 7.676, 22.657], [6.775, 5.929, 22.289], [5.312, 2.432, 20.896], [5.802, 0.008, 13.239], [5.305, 5.931, 20.903], [0.029, 0.641, 17.52], [2.786, 9.427, 20.701], [8.268, 6.001, 18.554], [0.167, 7.791, 17.037], [1.58, 7.542, 18.428], [1.528, 9.424, 22.282], [7.02, 7.482, 18.065], [8.038, 9.427, 20.702], [0.123, 3.999, 16.861], [0.374, 4.175, 22.716], [9.448, 0.676, 21.184], [6.778, 9.428, 22.284], [9.267, 2.439, 16.953], [1.596, 4.39, 18.156], [1.524, 5.924, 22.286], [4.083, 9.211, 17.074], [2.631, 2.413, 18.52], [9.37, 2.404, 11.527], [2.556, 1.918, 15.491], [0.98, 9.108, 11.898], [2.148, 0.828, 11.878], [1.358, 9.636, 16.946], [2.934, 8.855, 15.264], [1.379, 0.675, 18.966], [4.885, 3.476, 8.779], [3.382, 0.366, 15.293], [3.972, 7.712, 19.165], [0.789, 6.033, 14.502], [5.671, 1.109, 18.904], [2.286, 3.771, 9.383], [5.203, 7.71, 17.664]]}, "structure_after_r2SCAN": {"cell_angstrom": [10.5, 10.5, 28.0], "elements": "O Si O O Si O O O O O O O Si Si O O Si Si O O Si O O O O O O Si Si O Si Si O Si Si Si O Si O O O Si Si O O O O O Si Si O O Si Si O O O O O O Si O O O O Si O O O O Si O O O O Hf O O Hf O O O O O O O Hf O O O O O O Hf O O O O Hf O O O Hf Hf O O Hf Hf O O O O O O O O Hf O Hf O Hf Hf O Hf O Hf O Hf O Hf Hf O Hf O O Hf O Hf Hf O O Hf O Hf O Li O Eu O Eu O Li O O Li Li Li Li", "tags": "11101010001001110000010010011111101100010101111100010010000101001011001012222211221111222121212211221211112221111112122212222121211121212221121111111111111111", "positions_angstrom": [[8.859, 4.8, 11.977], [1.318, 7.478, 11.477], [3.076, 2.577, 10.763], [10.174, 3.996, 5.281], [4.576, 2.298, 11.283], [6.128, 1.006, 5.759], [5.53, 2.054, 9.981], [4.032, 7.667, 8.382], [0.287, 7.834, 7.597], [8.171, 8.088, 7.946], [0.805, 3.976, 14.998], [9.475, 1.37, 5.672], [5.433, 10.312, 6.653], [1.483, 3.219, 13.712], [9.793, 8.659, 9.931], [9.123, 10.312, 11.819], [9.619, 8.668, 8.346], [2.504, 10.096, 6.915], [2.319, 4.42, 5.659], [2.261, 8.677, 6.112], [0.765, 8.012, 6.052], [6.912, 7.088, 9.971], [1.303, 0.606, 6.542], [10.314, 9.224, 5.442], [6.447, 9.227, 11.71], [5.412, 8.695, 6.336], [7.575, 3.194, 5.583], [9.169, 6.236, 12.718], [4.028, 7.981, 12.034], [1.247, 1.635, 13.664], [6.703, 7.665, 11.472], [8.332, 1.172, 11.419], [10.391, 4.15, 9.843], [4.936, 7.294, 7.078], [4.775, 3.171, 13.967], [10.01, 3.827, 11.425], [6.409, 2.52, 7.885], [6.594, 1.3, 8.946], [6.242, 6.45, 7.525], [0.877, 3.905, 12.339], [8.523, 5.543, 8.505], [10.348, 9.813, 10.924], [10.264, 0.127, 6.326], [7.907, 1.058, 9.81], [9.455, 6.228, 14.242], [0.058, 6.593, 11.815], [5.392, 4.171, 15.064], [5.262, 6.963, 11.89], [9.132, 2.937, 5.989], [0.816, 5.0, 5.913], [6.099, 10.469, 8.136], [1.794, 7.509, 9.898], [6.217, 2.586, 6.26], [9.75, 4.507, 8.378], [7.961, 7.221, 12.332], [9.269, 3.171, 7.593], [0.504, 5.069, 7.511], [4.152, 6.164, 6.202], [0.719, 6.55, 5.349], [3.712, 8.918, 10.702], [3.755, 4.588, 6.432], [3.109, 3.342, 13.961], [2.544, 9.824, 8.507], [3.454, 4.271, 7.996], [0.736, 0.478, 10.333], [7.463, 6.754, 8.518], [5.139, 3.38, 12.367], [4.419, 0.869, 12.031], [3.888, 0.28, 6.512], [4.923, 3.544, 5.934], [2.992, 8.465, 9.31], [9.679, 10.195, 7.789], [1.28, 1.984, 16.882], [2.832, 2.207, 20.58], [0.107, 2.199, 20.775], [4.237, 7.448, 21.07], [2.865, 0.45, 22.531], [8.116, 0.451, 22.531], [5.23, 3.902, 17.029], [6.302, 2.027, 17.439], [0.1, 5.695, 20.779], [8.11, 3.95, 22.546], [4.08, 3.874, 18.958], [7.021, 4.313, 17.963], [3.886, 2.351, 16.83], [1.342, 7.15, 15.457], [9.483, 3.946, 21.07], [2.86, 3.947, 22.54], [0.426, 0.444, 22.59], [9.372, 3.901, 18.916], [2.824, 5.693, 20.583], [5.286, 1.697, 14.448], [8.074, 5.693, 20.585], [8.037, 2.415, 18.357], [8.083, 2.209, 20.584], [0.107, 9.194, 20.771], [4.277, 5.702, 17.066], [9.794, 5.679, 17.025], [1.574, 2.198, 22.162], [8.113, 7.446, 22.536], [9.433, 7.474, 18.979], [5.672, 7.453, 22.6], [2.798, 9.192, 18.47], [7.953, 9.044, 18.405], [3.975, 0.511, 18.903], [4.15, 9.024, 13.242], [4.236, 3.95, 21.07], [6.825, 2.201, 22.167], [5.353, 9.198, 20.778], [7.132, 1.321, 12.431], [9.096, 0.531, 18.894], [9.37, 9.228, 16.95], [6.456, 10.084, 17.896], [6.191, 9.872, 15.04], [2.656, 7.107, 12.339], [0.422, 7.447, 22.595], [2.959, 5.754, 18.503], [5.676, 0.45, 22.592], [9.488, 7.444, 21.067], [5.669, 3.95, 22.599], [5.126, 0.397, 16.306], [4.242, 0.452, 21.066], [2.861, 7.446, 22.537], [6.82, 5.699, 22.17], [5.358, 2.202, 20.777], [5.848, -0.005, 13.211], [5.35, 5.701, 20.784], [0.094, 0.414, 17.433], [2.831, 9.197, 20.582], [8.316, 5.792, 18.45], [0.188, 7.59, 16.923], [1.642, 7.294, 18.271], [1.573, 9.194, 22.162], [7.079, 7.272, 17.996], [8.083, 9.197, 20.583], [0.139, 3.777, 16.879], [0.419, 3.945, 22.596], [9.493, 0.446, 21.065], [6.823, 9.198, 22.164], [9.305, 2.202, 16.869], [1.652, 4.163, 18.119], [1.569, 5.694, 22.166], [4.171, 9.003, 17.021], [2.685, 2.198, 18.422], [9.412, 2.354, 11.486], [2.564, 1.727, 15.423], [0.939, 9.028, 11.935], [2.214, 0.681, 11.933], [1.406, 9.401, 16.878], [3.021, 8.576, 15.192], [1.449, 0.446, 18.865], [4.93, 3.543, 8.79], [3.4, 0.165, 15.286], [4.009, 7.483, 19.068], [0.658, 5.818, 14.469], [5.736, 0.946, 18.87], [2.303, 3.735, 9.395], [5.251, 7.464, 17.584]]}, "run_times": ["melt and quench of 2 cells with the learned potential PET-MAD, 64 runs (158 atoms): 2,385 to 8,023 s each on 4 vCPUs (AMD EPYC, Intel Xeon).", "r²SCAN relaxation in VASP, 128 runs (158 atoms): 841 to 3,343 s each on 16 vCPUs (AMD EPYC, Intel Xeon).", "HSE06 single point in VASP, 4 runs (158 atoms): 1,158 to 1,667 s each on 16 vCPUs (AMD EPYC, Intel Xeon)."]}